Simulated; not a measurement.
{"formula": "C6H10N3O6PZn", "space_group": "P-1", "property": "Seebeck coefficient against doping and temperature", "of": {"carriers": "holes"}, "method": {"name": "Boltzmann equation at a constant relaxation time, on r²SCAN's bands with spin–orbit coupling and without rVV10", "program": "The DFT code and BoltzTraP2 26.3.1", "known_error": "In our only tests with gaps over 1 eV in r²SCAN, on three oxides and TiCoSb, whose gaps reach 2.2 eV, it fell short of all 14 measured coefficients, typically by a third. Our checks add no k-points between the lines that a note describes, so a value can occasionally be off by several times what they show, above all where many bands cross near an edge, as in a supercell."}, "notes": ["Each mass is that of one parabolic band with as many holes and the same conductivity or Seebeck coefficient.", "The values without an axis are for grains of all orientations side by side. In so low a symmetry the axes are the conductivity's principal ones, which are found anew at each doping and temperature.", "While one sign of carrier conducts, the coefficient depends on how the relaxation time changes with energy, and not on its length. The second set of values has scattering in proportion to the density of states, which in doped crystals missed measurements by more, nearly always falling short, and sometimes had the wrong sign.", "The highest power factor is sought among the dopings of 10¹⁷ to 10²¹ per cm³ that give the coefficient the carriers' own sign, and leave the Fermi level within 0.5 eV of the gap.", "Doping only moves the Fermi level in the static crystal's bands, which is crude at 10²¹ per cm³. Phonon drag and polarons are left out, and whether the crystal can be so doped or so heated isn't calculated.", "The remaining notes are on the crystal's structure and ground state.", "The gap in r²SCAN+rVV10 is typically 20 to 30% too narrow, by our tests."], "caution": "Some of these results are doubtful; see the notes after them.", "structure": {"cell": {"a": 5.157, "b": 9.451, "c": 10.668, "alpha": 86.48, "beta": 84.1, "gamma": 76.11}, "sites": [["Zn", "2i", 0.2008, 0.1877, 0.4551], ["C", "2i", 0.0746, 0.529, 0.6587], ["C", "2i", 0.1852, 0.5198, 0.1765], ["C", "2i", 0.3078, 0.3902, 0.2328], ["C", "2i", 0.4253, 0.8554, 0.8476], ["C", "2i", 0.4228, 0.7069, 0.7975], ["C", "2i", 0.49, 0.1615, 0.0181], ["P", "2i", 0.2845, 0.8625, 0.3942], ["O", "2i", 0.0672, 0.7766, 0.4042], ["O", "2i", 0.1609, 0.024, 0.3609], ["O", "2i", 0.25, 0.1683, 1.002], ["O", "2i", 0.3263, 0.8284, 0.0676], ["O", "2i", 0.4313, 0.8432, 0.5127], ["O", "2i", 0.499, 0.8021, 0.2814], ["N", "2i", 0.0554, 0.4328, 0.7542], ["N", "2i", 0.1409, 0.3609, 0.3361], ["N", "2i", 0.1484, 0.9491, 0.8473], ["H", "2i", 0.0119, 0.9027, 0.9042], ["H", "2i", 0.0801, 0.9625, 0.7579], ["H", "2i", 0.1413, 0.0498, 0.8813], ["H", "2i", 0.1884, 0.334, 0.7608], ["H", "2i", 0.2426, 0.5173, 0.5878], ["H", "2i", 0.2493, 0.5841, 0.0979], ["H", "2i", 0.3029, 0.6517, 0.8656], ["H", "2i", 0.3209, 0.7296, 0.711], ["H", "2i", 0.4231, 0.8127, 0.1944], ["H", "2i", 0.4421, 0.0911, 0.214]], "relaxed_in": "r²SCAN+rVV10", "starting_structure": "a measured one from the Crystallography Open Database"}, "values": {"net_doping_per_cm3": [1e+18, 1e+19, 1e+20, 1e+21], "seebeck_coefficient_microvolt_per_K": {"300 K": [746, 548, 349, 141], "600 K": [768, 570, 371, 165], "900 K": [779, 580, 381, 176]}, "seebeck_coefficient_with_scattering_by_density_of_states_microvolt_per_K": {"300 K": [775, 576, 378, 172], "600 K": [783, 585, 385, 177], "900 K": [787, 588, 389, 182]}, "seebeck_coefficient_by_axis_microvolt_per_K": {"best conducting": {"300 K": [749, 550, 351, 143], "600 K": [768, 569, 370, 163], "900 K": [776, 577, 378, 171]}, "second": {"300 K": [749, 550, 351, 142], "600 K": [773, 575, 376, 171], "900 K": [789, 591, 392, 188]}, "third": {"300 K": [704, 506, 307, 104], "600 K": [758, 560, 361, 163], "900 K": [784, 586, 387, 187]}}, "conductivity_over_relaxation_time_1e18_per_ohm_m_s": {"300 K": [0.0013, 0.013, 0.13, 1.1], "600 K": [0.00085, 0.0085, 0.084, 0.75], "900 K": [0.00063, 0.0063, 0.062, 0.56]}, "conductivity_over_relaxation_time_by_axis_1e18_per_ohm_m_s": {"best conducting": {"300 K": [0.0029, 0.029, 0.28, 2.5], "600 K": [0.0019, 0.019, 0.19, 1.7], "900 K": [0.0014, 0.014, 0.14, 1.3]}, "second": {"300 K": [0.00074, 0.0074, 0.074, 0.66], "600 K": [0.00051, 0.0051, 0.051, 0.46], "900 K": [0.00039, 0.0039, 0.039, 0.35]}, "third": {"300 K": [0.0002, 0.002, 0.019, 0.14], "600 K": [0.00011, 0.0011, 0.011, 0.091], "900 K": [8e-05, 0.0008, 0.0079, 0.071]}}, "fermi_level_below_the_valence_band_top_eV": {"300 K": [-0.18, -0.12, -0.06, 0.0], "600 K": [-0.4, -0.28, -0.16, -0.03], "900 K": [-0.63, -0.45, -0.27, -0.08]}, "conductivity_mass_in_electron_masses": {"300 K": [22, 22, 23, 25], "600 K": [33, 33, 34, 38], "900 K": [45, 45, 45, 50]}, "seebeck_mass_in_electron_masses": {"300 K": [7.1, 7.1, 7.0, 5.6], "600 K": [4.2, 4.2, 4.1, 3.5], "900 K": [3.0, 3.0, 3.0, 2.6]}, "highest_power_factor_over_relaxation_time_1e10_W_per_m_K2_s": {"300 K": 2.5, "600 K": 2.1, "900 K": 1.8}, "doping_at_that_power_factor_per_cm3": {"300 K": 5e+20, "600 K": 7e+20, "900 K": 8e+20}, "seebeck_coefficient_at_that_power_factor_microvolt_per_K": {"300 K": 199, "600 K": 200, "900 K": 201}, "gap_of_these_bands_eV": 5.04}, "ground_state": {"method": "r²SCAN+rVV10", "program": "dft", "energy_above_hull_meV_per_atom": 120, "magnetic_order": "none"}, "notes_on_the_results": {"notes": ["The holes are so heavy that they may hop rather than move in bands, which the calculation assumes.", "The bands have a gap of 5.04 eV, against a gap of 5.04 eV without spin–orbit coupling.", "Within 0.3 eV of their top, the valence bands have maxima at the zone-boundary point k = (0, 0, 0.5) (one valley) and at Γ (one valley, 0.10 eV lower). Here k is in the reciprocal axes of the conventional cell. Valleys with a barrier of under 15 meV between them count as one. Where two bands cross, the interpolation can make the crossing look like a valley.", "The sums count the calculated bands' states within 1.2 eV of the band edges, with BoltzTraP2's limit on the Fermi function's argument (fd._FD_XMAX) set to 60. For the second set, our script finds the mean squared velocity at each energy in bins of 0.005 meV, on up to eight randomly shifted k-meshes.", "BoltzTraP2 interpolated the bands from 170 k-points that symmetry leaves distinct, and misses further points near the edges by about 1 meV. The crystal's lattice planes lie up to 10.6 Å apart, so each k-point near a band edge was put on a line of 12 across the zone, at right angles to those planes. As a check, the sums were repeated with lines of half as many, and with a Fourier series that is smoother from one line to the next, each time with other random shifts. That changes the given tables of Seebeck coefficients and conductivities by 3% or less, with a coefficient's size taken as at least 86 μV/K and at most 500."]}, "run_times": {"this_property": ["r²SCAN single point, 2 runs (54 atoms): 11 s (24 k-points) and 24 s (84 k-points) on 16 vCPUs (AMD EPYC).", "r²SCAN single point with band energies, 2 runs (54 atoms, 24 k-points): 12 s (bands at 14 k-points) and 29 s (bands at 81 k-points) on 16 vCPUs (AMD EPYC).", "r²SCAN+SOC single point with band energies, 2 runs (54 atoms, 24 k-points): 67 s (bands at 36 k-points) and 75 s (bands at 43 k-points) on 16 vCPUs (Intel Xeon).", "r²SCAN+SOC single point with band energies (54 atoms, 24 k-points, bands at 133 k-points): 5.0 min on 16 vCPUs (Intel Xeon).", "BoltzTraP2, band interpolation and Boltzmann transport, 3 runs (54 atoms, 19 bands): from 20 s (86 irreducible k-points) to 27 s (170 irreducible k-points) on 4 vCPUs (AMD EPYC), summing to 71 s.", "BoltzTraP2, band interpolation and search for valleys (54 atoms, 19 bands, 43 irreducible k-points): 2 s on 4 vCPUs (AMD EPYC).", "Together these used 2.4 vCPU-hours."]}}